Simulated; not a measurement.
{"formula": "SrGaGe", "space_group": "P6_3/mmc", "property": "electric field gradients and quadrupole couplings", "method": {"name": "r²SCAN", "program": "dft", "known_error": "In our tests on 74 crystals, 83 quadrupole couplings of various elements lay typically 10% from the measured ones, and within 25% four times in five, though small ones can be far off."}, "notes": ["The gradients are for atoms at rest. Vzz is the tensor's principal value of largest size. A coupling is the size of eQVzz/h, for the isotope's tabulated quadrupole moment Q (Stone, IAEA, INDC(NDS)-0833, 2021). A site's number counts its element's sites in the structure's order."], "caution": "Some of these results are doubtful; see the notes after them.", "values": {"sites": {"Sr1": {"Vzz_1e21_V_per_m2": 1.33, "asymmetry": 0.0, "isotope": "87Sr", "quadrupole_coupling_size_MHz": 9.82, "highest_NQR_line_MHz": 1.64}, "Sr2": {"Vzz_1e21_V_per_m2": 2.9, "asymmetry": 0.0, "isotope": "87Sr", "quadrupole_coupling_size_MHz": 21.4, "highest_NQR_line_MHz": 3.57}, "Ga": {"Vzz_1e21_V_per_m2": 1.92, "asymmetry": 0.0, "Vzz_axis": "along c", "isotope": "69Ga", "quadrupole_coupling_size_MHz": 7.95, "highest_NQR_line_MHz": 3.97}, "Ge": {"Vzz_1e21_V_per_m2": -2.68, "asymmetry": 0.0, "isotope": "73Ge", "quadrupole_coupling_size_MHz": 12.7, "highest_NQR_line_MHz": 2.11}}}, "structure": {"cell": {"a": 4.256, "c": 19.039}, "sites": [["Sr", "2a", 0, 0, 0], ["Sr", "2b", 0, 0, 0.25], ["Ga", "4f", "1/3", "2/3", 0.1437], ["Ge", "4f", "1/3", "2/3", 0.6122]], "relaxed_in": "r²SCAN", "starting_structure": "a calculated one from the Materials Project"}, "ground_state": {"method": "r²SCAN", "program": "dft", "energy_above_hull_meV_per_atom": 0, "magnetic_order": "none"}, "notes_on_the_results": {"notes": ["By Löwdin's projections, Ga's p orbital along the axis of Vzz holds 0.77 electrons, and the two across it 0.69 each on average. These counts move charge from anions to cations, so they compare only between sites with like neighbours, and to about 0.03 electron. In our tests an imbalance of under 0.2 electron followed the gradient poorly.", "At Sr1, Sr2 and Ge, a coarser mesh of k-points may change the gradient by up to a quarter, or by 0.04 × 10²¹ V/m² where it is small.", "The remaining notes are on the crystal's structure and ground state.", "Learned potentials relaxed some other structures of this formula and put them higher, and DFT didn't calculate them, so one may still be lower."]}, "run_times": {"this_property": ["r²SCAN single point with electric field gradients (12 atoms, 900 k-points): 13 s on 16 vCPUs (AMD EPYC).", "r²SCAN single point with electric field gradients (12 atoms, 432 k-points): 15 s on 4 vCPUs (AMD EPYC).", "r²SCAN single point (12 atoms, 432 k-points): 22 s on 4 vCPUs (AMD EPYC).", "Together these used 5.9 vCPU-minutes."]}}